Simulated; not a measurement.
{"formula": "Zr3AlN", "space_group": "Cmcm", "property": "vacancy", "of": {"defect": "Al vacancy", "charge": 0}, "method": {"name": "r²SCAN supercell, relaxed in a fixed cell", "program": "dft", "known_error": "In 25 pure metals the vacancy's energy was 0.3 eV from the measured one on average and up to 1.1 eV off; no alloy or metallic compound was checked, and of magnetic compounds only two oxides, whose O vacancies were 0.3 and 0.9 eV too high."}, "notes": ["It is in a supercell of 60 atoms that repeats every 10.1 Å.", "In the compound the chemical potential of Al is at most its element's, and wherever it is lower, the vacancy costs less by as much."], "structure": {"cell": {"a": 3.37, "b": 11.539, "c": 8.996}, "sites": [["Zr", "4c", 0, 0.0451, 0.25], ["Zr", "8f", 0, 0.3733, 0.0423], ["Al", "4c", 0, 0.7474, 0.25], ["N", "4a", 0, 0, 0]], "relaxed_in": "r²SCAN", "starting_structure": "a calculated one from the Materials Project"}, "values": {"formation_energy_with_its_atom_put_in_its_element_eV": 2.96, "the_same_with_no_atom_moved_eV": 3.11, "element_as": "fcc Al (space group Fm-3m)", "change_of_net_moment_muB": 0.0}, "ground_state": {"method": "r²SCAN", "program": "dft", "energy_above_hull_meV_per_atom": 0, "magnetic_order": "none"}, "notes_on_the_results": {"notes": ["Relaxing moves the nearest atoms: 9 Zr by between 0.05 Å inwards and 0.10 Å outwards; 2 Al by 0.07 Å outwards on average.", "A learned potential (PET-OMat) gave DFT its first guess, and found no other low minimum by pushing the atoms around this vacancy."]}, "run_times": {"this_property": ["The learned potential PET-OMat, relaxations of a supercell with a vacancy (59 atoms, 1 defect position): 29 s on 16 vCPUs (AMD EPYC).", "r²SCAN relaxation in a fixed cell, 2 runs (16 k-points): 1.7 min (60 atoms, 3 steps) and 1.9 min (59 atoms, 6 steps) on 16 vCPUs.", "r²SCAN single point, 5 runs: from 13 s (10 atoms, 864 k-points) to 3.2 min (59 atoms, 16 k-points, spin-polarised) on 16 vCPUs, summing to 8.0 min.", "r²SCAN single point (10 atoms, 96 k-points): 3 s on 4 vCPUs (AMD EPYC).", "Together these used 3.2 vCPU-hours.", "Its runs, timed or not, include those on the perfect crystal, but not any shared ones behind its element's energy."]}}